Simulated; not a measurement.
{"formula": "SrPdZn2", "space_group": "R3m", "property": "plasma frequency and Fermi velocity", "method": {"name": "r²SCAN", "program": "The DFT code and BoltzTraP2 26.3.1", "known_error": "In our tests on 28 metals, its plasma frequencies missed the measured ones by 13% in the median and were mostly too high, most of all in the magnets Fe and FeSn, at 1.7 and 2.6 times the measured."}, "notes": ["BoltzTraP2 interpolated the bands from 264 irreducible k-points. The sums over the Fermi surface are at 300 K, without spin–orbit coupling. The plasma frequency is Drude's, unscreened. All electrons are taken to have one mean free path λ, which isn't calculated. Correlations that make electrons heavier are left out."], "values": {"plasma_frequency_eV": 5.64, "rms_fermi_velocity_1e5_m_per_s": 7.66, "resistivity_times_mean_free_path_1e-16_ohm_m2": 13.0, "lowest_plasma_frequency_eV": 3.27, "highest_plasma_frequency_eV": 6.51, "resistivity_times_mean_free_path_along_best_axis_1e-16_ohm_m2": 10.3, "resistivity_times_mean_free_path_along_worst_axis_1e-16_ohm_m2": 27.4}, "structure": {"cell": {"a": 4.401, "c": 16.119}, "sites": [["Sr", "3a", 0, 0, 0], ["Pd", "3a", 0, 0, 0.1912], ["Zn", "3a", 0, 0, 0.5136], ["Zn", "3a", 0, 0, 0.8094]], "relaxed_in": "r²SCAN", "starting_structure": "a calculated one from the Alexandria database"}, "ground_state": {"method": "r²SCAN", "program": "dft", "energy_above_hull_meV_per_atom": 10, "magnetic_order": "none"}, "notes_on_the_results": {"notes": ["The plasma frequency is 6.51 eV in the ab plane and 3.27 along c, with a root mean square of 5.64. On their own k-mesh, these sums have 0.47 states per eV and atom at the Fermi level.", "The resistivity times λ is 10.3 × 10⁻¹⁶ Ω m² in the ab plane and 27.4 along c, with a harmonic mean of 13.0."]}, "run_times": {"this_property": ["r²SCAN single point with band energies, 3 runs (4 atoms, 675 k-points): from 14 s (bands at 101 k-points) to 25 s (bands at 264 k-points) on 4 vCPUs, summing to 58 s.", "BoltzTraP2, band interpolation and Boltzmann transport, 2 runs (4 atoms, 3 bands): 9 s (264 irreducible k-points) and 12 s (101 irreducible k-points) on 4 vCPUs (AMD EPYC).", "Together these used 5.3 vCPU-minutes."]}}